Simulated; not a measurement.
{"subject": "A step of wet etching: the Si–O bond of SiH(CH₃)₂–OSiH₃, attacked in water by H₃O⁺ (hydrolysis), with 3 further water molecules", "context": "The cluster is a free molecule that stands for one site of a silylated oxide or low-k film, with no lattice to hold it. The etchant is met in acid baths. Clusters and etchants are crossed systematically, so this needn't be a workable etch, and one step's rate isn't a film's etch rate.", "cluster_smiles": "C[SiH:1](C)[O:2][SiH3]", "etchant_smiles": "[OH3+:3]", "numbered_atoms": "1 is the centre, 2 leaves it, and 3 or an atom like it attacks. Protons on N, O, S and halogens are free to move, so the names are of the starting forms.", "total_charge": 1, "method": {"search": "A learned potential (OrbMol-v2), with a correction for the solvent that we fitted to DFT, searched at random for the complexes, intermediates and saddles, with protons passing directly or by way of the other molecules. It kept only paths on which the named etchant breaks the named bond, though a water may bind the centre too, and which leave the cluster's other bonds whole. So an attack by another of the molecules, on another bond or on a capping group may be faster. Most of that search ran on a quicker network that we taught to copy the potential, which then refined the lowest. All structures are closed shells, so no path by way of radicals, or of the solid's own electrons and holes, was searched.", "structures_and_vibrations": "B3LYP-D4 in PySCF, in a C-PCM continuum of water with SMD's radii (but at least 2 Å for metals), then converged the lowest candidates, followed each saddle downhill to both its ends by relaxations in short steps, and gave the vibrations, by differences of its forces. Its basis is def2-SVP on H to F, and def2-TZVP on heavier atoms without the main groups' f functions, with diffuse functions on N, chalcogens and halogens. Every structure, vibration and energy here is from DFT or beyond. ", "energies": "Final energies are single points by PySCF, in the def2-TZVPD basis with density fitting, in SMD's continuum of water at 25 °C, with SMD18's radii for Br and I and at least 2 Å for each metal. Elements past Kr have def2's scalar-relativistic core potentials, and there is no other relativity, no spin–orbit coupling and no counterpoise correction. The second continuum is C-PCM, with 1.2 times the van der Waals radii (1.32 Å for H, and at least 2.4 Å for metals) and no surface tensions. The values in a vacuum are on the same structures. There most ions with two or more negative charges don't bind their last electrons, which only the basis holds in. CCSD(T) is a composite estimate of its basis limit in a vacuum, with ωB97M-V's solvation energy added: Hartree–Fock in quadruple zeta, MP2's correlation extrapolated from triple and quadruple zeta (both by PySCF), and Psi4's DLPNO-CCSD(T) less its local MP2 in triple zeta, with its normal cut-offs, but for a tight one on pairs and looser ones on triples. The bases are jun-cc-pV(n+d)Z for H, B to F and Al to Cl, cc-pwCVnZ for the d block, and aug-cc-pwCVnZ less its highest diffuse shell for the heavier p block, with core potentials from Cu on. The d block's outer cores and the heavier p block's d shells are correlated, and other cores are frozen. On 14 small reactions of ours, the local approximation was 0.014 eV (0.6% of their mean size) from canonical CCSD(T) on average, and at most 0.04 eV (3%), and bound every complex a little too weakly.", "charges_and_bond_orders": "Charges, Wiberg's bond orders (both in intrinsic atomic orbitals) and frontier levels are ωB97M-V's in SMD. Atoms are numbered by their lines in that point's own structure, and angles are in degrees.", "free_energies": "A free energy adds to each method's energy the zero-point and thermal terms of a rigid rotor and harmonic oscillator, with Grimme's free-rotor entropy for soft modes, at 1 mol/L. Each state is the lowest arrangement that was found for it, with no symmetry number or entropy of conformers, so values are for one bond. Changes of conformer and of hydrogen bonds, the moves of protons away from an intermediate's centre or within the reactants' and products' complexes, and a metal's uptake of water are all taken to be fast.", "barriers_and_rates": "The barrier is the largest rise in free energy along the path, from the separate reactants, their complex, or any intermediate that is reached before that rise's top. B3LYP-D4, with estimated thermal terms, judges which minima off the path are so reached. But where such a minimum seemed deep enough to raise the barrier, and its way in lay within about 30 kJ/mol of that top, ωB97M-V at 25 °C settles it for all methods. Every method's barrier is along the path that is lowest by ωB97M-V, which needn't be its own lowest. Rates are Eyring's, with no tunnelling or recrossing. The continuum is that of pure water at 25 °C at every temperature, which is a rough stand-in for a hot or concentrated bath, and its own entropy is counted in the energy. Bringing molecules together costs a gas's entropy here, so a barrier from the separate reactants probably grows too fast with temperature, by roughly 15 kJ/mol in 100 K, and these rates give no reliable activation energy."}, "known_errors": "These calculations missed their check against measurements, in every method. On 31 measured rates of molecules in water, ωB97M-V's barriers are 13 kJ/mol (17%) off on average, which is over a hundredfold in rate. It orders 49 of 53 clearly different pairs of molecules' rates rightly, but its differences are about as far off as the measured ones are large. Against 19 etch rates of Si, Ge and their compounds, each taken as one site's barrier, it's 27 kJ/mol (30%) off, and orders only 16 of 21 clear pairs rightly, so it doesn't predict selectivities. Its 22 activation energies are 30 kJ/mol (51%) too low on average. No molecule tested an oxidation, fluoride's attack on Si, or any bond of Si or Ge but Si–O, and nothing tested HfO₂, ZrO₂, a low-k film or any III–V compound but AlN. For Si–O bonds, ωB97M-V's barriers are 13 kJ/mol (19%) too high on average for four methylsiloxanes with H₃O⁺ and OH⁻, but 30 (30%) too low against six etch rates of silica. H₃O⁺ has to stay beside the bond, and one of its own few waters attacks, so its barrier is probably higher than in a bath. Water's own path also runs in such a bath, so a barrier above water's doesn't mean that this etchant slows the step. In our own tests, three new searches in place of the one, with an earlier and less thorough way of following them up, moved 102 barriers by 4 kJ/mol (6%) on average, 13 of them by over 10, and by at most 26. Converging and vibrating the structures again in a triple-zeta basis on every atom moved 21 smaller cases' barriers by 1.2 kJ/mol (1.4%) on average, and by at most 4. The forces leave out the grid's response. Adding it, on a finer grid, moved 34 structures' free energies by 0.3 kJ/mol on average (0.4% of a typical barrier), and by at most 3.", "separate_reactants": {"about": "The zero of every level is the cluster alone at 1 mol/L, and the etchant together with its waters at 1 mol/L, each in the continuum.", "cluster": {"centre": "Si2", "centre's_charge": 1.42, "centre's_neighbours": [{"atoms": "Si2–O4", "group": "O(Si), which leaves", "length_ang": 1.663, "bond_order": 0.71, "charge": -1.01, "hydrogen_bonds_accepted": 0}, {"atoms": "Si2–C1", "group": "CH₃", "length_ang": 1.86, "bond_order": 0.84, "charge": -0.92, "angle_from_the_leaving_atom": 109}, {"atoms": "Si2–C3", "group": "CH₃", "length_ang": 1.86, "bond_order": 0.84, "charge": -0.92, "angle_from_the_leaving_atom": 110}, {"atoms": "Si2–H9", "group": "H", "length_ang": 1.488, "bond_order": 0.89, "charge": -0.2, "angle_from_the_leaving_atom": 105}], "highest_filled_eV": -10.394, "lowest_empty_eV": 1.067}, "etchant_with_its_waters": {"molecules": "H₃O⁺ + 3 H₂O", "highest_filled_eV": -12.24, "imaginary_modes_counted_as_real_per_cm": ["30i"]}}, "mechanism": "associative: the centre takes a new group, and the bond breaks afterwards", "lowest_path_found": [{"point": "the reactants' complex", "molecules": "Si₂C₂H₁₀O + H₃O⁺ + 3 H₂O", "energy_without_thermal_terms_by_ωB97M-V_kJ_per_mol": -25.3, "centre": "Si2", "centre's_charge": 1.4, "centre's_neighbours": [{"atoms": "Si2–O4", "group": "O(Si), which leaves", "length_ang": 1.693, "bond_order": 0.67, "charge": -0.99, "hydrogen_bonds_accepted": 1}, {"atoms": "Si2–C1", "group": "CH₃", "length_ang": 1.855, "bond_order": 0.87, "charge": -0.9, "angle_from_the_leaving_atom": 108}, {"atoms": "Si2–C3", "group": "CH₃", "length_ang": 1.856, "bond_order": 0.86, "charge": -0.91, "angle_from_the_leaving_atom": 108}, {"atoms": "Si2–H13", "group": "H", "length_ang": 1.488, "bond_order": 0.89, "charge": -0.19, "angle_from_the_leaving_atom": 105}]}, {"point": "saddle 1", "what": "Between the two ends of its descents, Si2–O7 forms, H20 moves from O6 to O4 and H22 moves from O8 to O6.", "unstable_mode_per_cm": "300i", "that_mode_mostly_changes": ["O6–H20", "O4–H20"], "free_energy_at_25_C_kJ_per_mol": {"ωB97M-V": 81.9, "PBE0-D3(BJ)": 82.8, "r²SCAN-D4": 83.1, "LC-ωPBE-D3(BJ)": 83.7, "CCSD(T)": 89.0, "ωB97M-V in C-PCM": 78.4}, "energy_without_thermal_terms_by_ωB97M-V_kJ_per_mol": 21.5, "note": "By ωB97M-V, with the thermal terms, it lies under a neighbouring minimum, and so is no barrier from that side.", "centre": "Si2", "centre's_charge": 1.34, "centre's_neighbours": [{"atoms": "Si2–O4", "group": "OH(Si), which leaves", "length_ang": 1.86, "bond_order": 0.45, "charge": -0.88, "hydrogen_bonds_accepted": 0}, {"atoms": "Si2–C1", "group": "CH₃", "length_ang": 1.865, "bond_order": 0.87, "charge": -0.89, "angle_from_the_leaving_atom": 96}, {"atoms": "Si2–C3", "group": "CH₃", "length_ang": 1.861, "bond_order": 0.88, "charge": -0.89, "angle_from_the_leaving_atom": 98}, {"atoms": "Si2–O7", "group": "OH₂", "length_ang": 2.219, "bond_order": 0.24, "charge": -0.72, "hydrogen_bonds_accepted": 0, "angle_from_the_leaving_atom": 167}, {"atoms": "Si2–H13", "group": "H", "length_ang": 1.472, "bond_order": 0.9, "charge": -0.17, "angle_from_the_leaving_atom": 90}], "other_changing_bonds": [{"atoms": "O4–H20", "length_ang": 1.141, "bond_order": 0.48}, {"atoms": "O6–H20", "length_ang": 1.29, "bond_order": 0.35}]}, {"point": "intermediate 1", "what": "an adduct", "molecules": "Si₂C₂H₁₃O₂⁺ + 3 H₂O", "free_energy_at_25_C_kJ_per_mol": {"ωB97M-V": 84.1, "PBE0-D3(BJ)": 87.1, "r²SCAN-D4": 89.0, "LC-ωPBE-D3(BJ)": 87.3, "CCSD(T)": 90.3, "ωB97M-V in C-PCM": 81.3}, "energy_without_thermal_terms_by_ωB97M-V_kJ_per_mol": 14.8, "centre": "Si2", "centre's_charge": 1.33, "centre's_neighbours": [{"atoms": "Si2–O4", "group": "OH(Si), which leaves", "length_ang": 2.012, "bond_order": 0.34, "charge": -0.85, "hydrogen_bonds_accepted": 0}, {"atoms": "Si2–C1", "group": "CH₃", "length_ang": 1.866, "bond_order": 0.87, "charge": -0.89, "angle_from_the_leaving_atom": 92}, {"atoms": "Si2–C3", "group": "CH₃", "length_ang": 1.861, "bond_order": 0.88, "charge": -0.89, "angle_from_the_leaving_atom": 93}, {"atoms": "Si2–O8", "group": "OH₂", "length_ang": 1.983, "bond_order": 0.37, "charge": -0.7, "hydrogen_bonds_accepted": 0, "angle_from_the_leaving_atom": 167}, {"atoms": "Si2–H13", "group": "H", "length_ang": 1.471, "bond_order": 0.9, "charge": -0.17, "angle_from_the_leaving_atom": 84}]}, {"point": "saddle 2", "what": "Between the two ends of its descents, Si2–O4 breaks.", "unstable_mode_per_cm": "48i", "that_mode_mostly_changes": ["Si2–O4"], "free_energy_at_25_C_kJ_per_mol": {"ωB97M-V": 67.9, "PBE0-D3(BJ)": 71.8, "r²SCAN-D4": 73.9, "LC-ωPBE-D3(BJ)": 70.2, "CCSD(T)": 72.8, "ωB97M-V in C-PCM": 64.3}, "energy_without_thermal_terms_by_ωB97M-V_kJ_per_mol": 17.3, "note": "By ωB97M-V, with the thermal terms, it lies under a neighbouring minimum, and so is no barrier from that side.", "centre": "Si2", "centre's_charge": 1.36, "centre's_neighbours": [{"atoms": "Si2–O4", "group": "OH(Si), which leaves", "length_ang": 2.33, "bond_order": 0.19, "charge": -0.87, "hydrogen_bonds_accepted": 0}, {"atoms": "Si2–C1", "group": "CH₃", "length_ang": 1.858, "bond_order": 0.88, "charge": -0.89, "angle_from_the_leaving_atom": 87}, {"atoms": "Si2–C3", "group": "CH₃", "length_ang": 1.862, "bond_order": 0.87, "charge": -0.9, "angle_from_the_leaving_atom": 87}, {"atoms": "Si2–O8", "group": "OH₂", "length_ang": 1.825, "bond_order": 0.49, "charge": -0.71, "hydrogen_bonds_accepted": 0, "angle_from_the_leaving_atom": 168}, {"atoms": "Si2–H13", "group": "H", "length_ang": 1.475, "bond_order": 0.9, "charge": -0.18, "angle_from_the_leaving_atom": 77}], "other_imaginary_modes_counted_as_real_per_cm": ["43i"]}, {"point": "the products' complex", "molecules": "SiC₂H₈O + SiH₄O + H₃O⁺ + 2 H₂O", "energy_without_thermal_terms_by_ωB97M-V_kJ_per_mol": -14.0, "centre": "Si2", "centre's_charge": 1.41, "centre's_neighbours": [{"atoms": "Si2–O4", "group": "OH(Si), which leaves", "length_ang": 3.753, "bond_order": 0, "charge": -0.87, "hydrogen_bonds_accepted": 1}, {"atoms": "Si2–C1", "group": "CH₃", "length_ang": 1.855, "bond_order": 0.87, "charge": -0.91}, {"atoms": "Si2–C3", "group": "CH₃", "length_ang": 1.856, "bond_order": 0.86, "charge": -0.91}, {"atoms": "Si2–O7", "group": "OH", "length_ang": 1.701, "bond_order": 0.68, "charge": -0.84, "hydrogen_bonds_accepted": 2}, {"atoms": "Si2–H13", "group": "H", "length_ang": 1.487, "bond_order": 0.89, "charge": -0.19}]}], "barrier": {"range_over_the_methods_kJ_per_mol": 9.0, "that_range_as_percent_of_ωB97M-V's_barrier": 11, "by_ωB97M-V_it_runs": "from the separate reactants to intermediate 1", "its_parts_by_ωB97M-V_kJ_per_mol": {"energy_in_a_vacuum": -24.2, "the_continuum": 39.0, "zero_point_energy": 13.8, "thermal_enthalpy": -1.5, "minus_T_times_entropy": 57.0}, "the_same_rise_by_the_structures'_B3LYP-D4_kJ_per_mol": 94.8}, "rates": [{"celsius": 25, "barrier_by_ωB97M-V_kJ_per_mol": 84.1, "log10_of_the_rate_per_second_with_1_mol_per_L_of_etchant": {"ωB97M-V": -1.9, "PBE0-D3(BJ)": -2.5, "r²SCAN-D4": -2.8, "LC-ωPBE-D3(BJ)": -2.5, "CCSD(T)": -3.0, "ωB97M-V in C-PCM": -1.5}, "log10_of_the_dilute_rate_constant_from_the_separate_reactants_by_ωB97M-V_L_per_mol_s": -1.9}, {"celsius": 80, "barrier_by_ωB97M-V_kJ_per_mol": 94.4, "log10_of_the_rate_per_second_with_1_mol_per_L_of_etchant": {"ωB97M-V": -1.1, "PBE0-D3(BJ)": -1.5, "r²SCAN-D4": -1.8, "LC-ωPBE-D3(BJ)": -1.6, "CCSD(T)": -2.0, "ωB97M-V in C-PCM": -0.7}}, {"celsius": 160, "barrier_by_ωB97M-V_kJ_per_mol": 108.9, "log10_of_the_rate_per_second_with_1_mol_per_L_of_etchant": {"ωB97M-V": -0.2, "PBE0-D3(BJ)": -0.5, "r²SCAN-D4": -0.8, "LC-ωPBE-D3(BJ)": -0.6, "CCSD(T)": -0.9, "ωB97M-V in C-PCM": 0.2}}], "net_reaction": {"about": "That bond's reaction with the neutral reagent, between separate molecules in the continuum with no explicit water, each at 1 mol/L but for water, which is pure. Against eight measured equilibria, ωB97M-V's net reactions are 28 kJ/mol (109%) too favourable for the four in which HF replaces a borate's OH, and 6 (47%) off on average for the rest.", "smiles": "C[SiH](C)O[SiH3] + O >> C[SiH](C)O + O[SiH3]", "free_energy_at_25_C_kJ_per_mol": {"ωB97M-V": 6.6, "PBE0-D3(BJ)": 7.6, "r²SCAN-D4": 6.0, "LC-ωPBE-D3(BJ)": 9.1, "CCSD(T)": 8.9, "ωB97M-V in C-PCM": 7.0}, "energy_without_thermal_terms_by_ωB97M-V_kJ_per_mol": 19.6}, "other_saddles_or_held_points": {"about": "These are the structures' own B3LYP-D4 energies, with no thermal terms, above the reactants' complex. None is on the paths above.", "list": [{"between": ["the reactants' complex", "the products' complex"], "is_a_saddle": true, "energy_kJ_per_mol": 82.0, "changing_bonds_ang": ["Si–O 2.62", "O–H 1.23", "O–H 1.19"]}]}, "starts_in_the_search": 11335, "series": ["Si(CH₃)₂R–OSiH₃, in which what changes is the group R on the centre", "SiH(CH₃)₂–OSiH₃ with each etchant"], "structures_ang": {"the separate cluster": ["C -0.724 -1.777 -0.343", "Si -0.643 -0.204 0.646", "C 0.834 -0.171 1.776", "O -0.582 1.098 -0.388", "Si 0.259 1.811 -1.601", "H -0.810 -2.647 0.330", "H 0.189 -1.904 -0.949", "H -1.593 -1.780 -1.022", "H -1.894 -0.024 1.430", "H 0.782 -1.007 2.495", "H 1.769 -0.274 1.200", "H 0.881 0.771 2.347", "H 1.596 2.244 -1.122", "H -0.504 2.995 -2.063", "H 0.440 0.869 -2.735"], "the reactants' complex": ["C 0.584 -0.366 1.675", "Si -1.197 -0.774 1.360", "C -1.431 -2.406 0.507", "O -1.833 0.444 0.370", "Si -3.314 1.204 0.319", "O 3.447 0.105 -0.919", "O 1.204 -0.855 -2.213", "O -0.105 1.203 -1.514", "O 1.896 2.347 -0.450", "H 0.694 0.643 2.103", "H 1.015 -1.093 2.384", "H 1.165 -0.415 0.741", "H -1.993 -0.720 2.617", "H -2.495 -2.593 0.290", "H -1.058 -3.225 1.144", "H -0.872 -2.429 -0.443", "H -4.390 0.196 0.178", "H -3.518 1.978 1.566", "H -3.292 2.106 -0.853", "H 4.241 0.236 -1.462", "H 3.751 -0.392 -0.142", "H 2.544 1.605 -0.526", "H 0.874 -1.658 -1.780", "H 2.059 -0.644 -1.765", "H 0.356 0.327 -1.833", "H 0.654 1.734 -1.044", "H 1.785 2.497 0.502", "H -0.771 0.945 -0.812"], "saddle 1": ["C 0.864 1.415 0.129", "Si 0.748 -0.414 -0.214", "C 2.329 -1.396 -0.239", "O 0.161 -0.907 1.480", "Si 0.971 -1.379 2.879", "O -2.232 -0.497 1.576", "O 1.007 0.010 -2.377", "O -2.936 1.050 -0.438", "O -1.354 1.323 -2.754", "H 1.507 1.936 -0.595", "H 1.270 1.578 1.140", "H -0.137 1.872 0.092", "H -0.477 -0.975 -0.806", "H 2.952 -1.135 -1.106", "H 2.924 -1.197 0.668", "H 2.119 -2.477 -0.275", "H 2.071 -0.426 3.141", "H 1.507 -2.744 2.697", "H -0.035 -1.344 3.962", "H -0.962 -0.717 1.561", "H -2.469 -0.007 2.382", "H -2.506 0.086 0.800", "H 1.765 0.563 -2.626", "H 0.201 0.518 -2.645", "H -3.829 0.860 -0.765", "H -2.371 1.102 -1.244", "H -1.856 1.026 -3.531", "H -1.232 2.277 -2.892"], "intermediate 1": ["C -0.664 -0.814 1.321", "Si 0.831 -0.149 0.424", "C 2.451 -1.041 0.641", "O 0.368 -1.164 -1.251", "Si 0.668 -2.733 -1.784", "O -1.448 0.232 -2.361", "O -2.346 1.969 -0.381", "O 1.236 1.198 1.822", "O -0.664 2.972 1.632", "H -0.848 -1.866 1.054", "H -1.560 -0.234 1.047", "H -0.537 -0.747 2.412", "H 0.727 1.030 -0.449", "H 3.174 -0.731 -0.130", "H 2.889 -0.829 1.628", "H 2.319 -2.132 0.565", "H -0.265 -2.990 -2.902", "H 0.428 -3.667 -0.662", "H 2.073 -2.826 -2.233", "H -1.104 0.764 -3.096", "H -1.774 0.886 -1.693", "H -0.354 -0.617 -1.750", "H -2.854 2.694 -0.781", "H -3.006 1.452 0.110", "H 1.327 0.892 2.741", "H 0.534 1.931 1.816", "H -0.342 3.845 1.357", "H -1.259 2.672 0.905"], "saddle 2": ["C 0.690 0.474 1.823", "Si 0.414 -0.146 0.093", "C -1.333 -0.551 -0.405", "O -0.067 2.063 -0.475", "Si 0.433 2.741 -1.909", "O 0.055 -3.395 2.111", "O 1.677 -3.226 -1.765", "O 1.092 -1.824 0.332", "O -2.199 3.001 0.779", "H 0.528 -0.344 2.543", "H 0.006 1.297 2.070", "H 1.724 0.834 1.946", "H 1.393 0.150 -0.969", "H -2.027 0.262 -0.151", "H -1.666 -1.468 0.107", "H -1.394 -0.729 -1.491", "H 0.009 1.897 -3.053", "H -0.165 4.091 -2.033", "H 1.910 2.829 -1.890", "H 0.325 -3.147 3.010", "H -0.915 -3.335 2.118", "H -0.876 2.438 -0.017", "H 2.449 -2.874 -2.236", "H 0.959 -3.213 -2.419", "H 0.681 -2.437 1.031", "H 1.320 -2.371 -0.494", "H -2.967 3.100 0.194", "H -2.055 3.886 1.151"], "the products' complex": ["C 0.744 -1.358 -0.991", "Si -0.860 -0.844 -1.767", "C -2.298 -1.920 -1.298", "O -0.824 1.029 1.485", "Si -1.556 0.007 2.579", "O 3.213 -0.070 1.375", "O -1.122 0.734 -1.188", "O 1.587 1.917 1.172", "O 1.066 2.472 -1.261", "H 0.657 -1.375 0.108", "H 1.022 -2.369 -1.329", "H 1.556 -0.666 -1.266", "H -0.741 -0.751 -3.246", "H -2.152 -2.942 -1.688", "H -3.241 -1.528 -1.714", "H -2.400 -1.982 -0.202", "H -1.047 0.411 3.907", "H -3.029 0.159 2.514", "H -1.197 -1.404 2.297", "H 1.482 2.166 0.174", "H 3.019 -0.726 0.686", "H 4.144 0.171 1.240", "H -1.919 1.197 -1.494", "H 0.674 1.555 1.427", "H 2.250 1.140 1.237", "H -1.020 0.936 0.516", "H 1.713 2.157 -1.911", "H 0.280 1.886 -1.364"]}, "run_times": ["search by a learned potential (OrbMol-v2) plus a model of solvation (28 atoms): 948 s on 32 vCPUs (AMD EPYC).", "convergence of saddles, with the descents to their ends, by B3LYP-D4 in C-PCM water, in PySCF, 3 runs (28 atoms): 494 to 786 s each on 8 vCPUs (AMD EPYC, Intel Xeon).", "relaxation of the lowest candidates by B3LYP-D4 in C-PCM water, in PySCF, 4 runs (28 atoms): 160 to 413 s each on 8 vCPUs (AMD EPYC, Intel Xeon).", "vibrations by B3LYP-D4 in C-PCM water, in PySCF, 5 runs (28 atoms): 539 to 759 s each on 16 vCPUs (AMD EPYC).", "def2-TZVPD single points in PySCF, in four functionals in SMD water, and in ωB97M-V also in C-PCM and a vacuum, 12 runs (3 to 28 atoms): 18 to 822 s each on 4 vCPUs (AMD EPYC, Intel Xeon).", "search by a learned potential (OrbMol-v2) plus a model of solvation, 3 runs (12 to 15 atoms): 18 to 310 s each on 16 vCPUs (AMD EPYC).", "relaxation of the lowest candidates by B3LYP-D4 in C-PCM water, in PySCF, 5 runs (3 to 15 atoms): 17 to 148 s each on 4 vCPUs (AMD EPYC, Intel Xeon).", "vibrations by B3LYP-D4 in C-PCM water, in PySCF, 5 runs (3 to 15 atoms): 7 to 272 s each on 4 vCPUs (AMD EPYC, Intel Xeon).", "search by a learned potential (OrbMol-v2) plus a model of solvation, 2 runs (3 to 6 atoms): 10 to 18 s each on 4 vCPUs (AMD EPYC)."]}